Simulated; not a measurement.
{"formula": "TiCr2", "space_group": "P6_3/mmc", "property": "Bader charges", "method": {"name": "r²SCAN, with Bader's analysis of the density", "program": "our DFT code", "known_error": "In our tests on over 100 crystals, our DFT code's and VASP's mean charges of an element differed by 0.01 e in the median, and by about 0.3 e at most, in perchlorates, where our DFT code's match a calculation with all the electrons."}, "notes": ["A Bader charge is not an oxidation state: in a salt it's usually smaller, and in an alloy it also counts how the atoms share the space.", "Our own script averages the atoms' charges, and gives any maximum of the density on a bond between two like atoms of a non-metal or metalloid to those atoms.", "Electrons between the atoms, as in an electride, count as an atom's unless the density has a maximum there.", "The remaining notes are on the crystal's structure and ground state.", "A real form can lie above another if it is made at high pressure or temperature. DFT can also misrank two forms, as r²SCAN puts rutile above anatase, and hcp Co above bcc.", "r²SCAN puts the magnetic metals Cr, Fe and Co too low in energy beside many of their compounds, so one that has been made can seem unstable, most of all where that element is among its competing phases."], "caution": "The crystal's structure or ground state is in some doubt; see the notes after the results.", "values": {"mean_charges_e": {"Ti": 1.28, "Cr": -0.64}, "mean_basin_volumes_Å3": {"Ti": 10.4, "Cr": 14.6}}, "structure": {"cell": {"a": 4.836, "c": 15.685}, "sites": [["Ti", "4e", 0, 0, 0.0947], ["Ti", "4f", "1/3", "2/3", 0.1564], ["Cr", "4f", "1/3", "2/3", 0.6235], ["Cr", "6g", 0.5, 0, 0], ["Cr", "6h", 0.8365, 0.673, 0.25]], "relaxed_in": "r²SCAN", "starting_structure": "a measured one from the Crystallography Open Database"}, "ground_state": {"method": "r²SCAN", "program": "our DFT code", "energy_above_hull_meV_per_atom": 91, "magnetic_order": "none"}, "notes_on_the_results": {"notes": ["The remaining notes are on the crystal's structure and ground state.", "Its volume ends 6% smaller than in the measured structure from which it began, which is beyond the usual error.", "Another structure of this formula, one from the Materials Project in space group Fd-3m, lies 9 meV per atom below the crystal."]}, "run_times": {"this_property": ["Our DFT code, r²SCAN single point with Bader charges (24 atoms, 400 k-points): 24 s on 16 vCPUs (AMD EPYC)."]}}